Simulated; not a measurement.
{"formula": "Cs2Ge2Se5", "space_group": "C2/c", "property": "effective masses", "method": {"name": "r²SCAN+rVV10 without spin–orbit coupling or phonons, as the bare bands' conductivity masses, averaged over each edge's carriers at 300 K", "program": "The DFT code and BoltzTraP2 26.3.1", "known_error": "We have no test on bands as narrow as its holes', whose masses depend strongly on the functional, and whose real carriers often hop as small polarons, while in our tests the electrons' masses of 12 semiconductors were 8% off HSE06's."}, "notes": ["A carrier's mass is the harmonic mean over directions.", "The distance to the next band is the least at one k-point, among the states within 0.1 eV of the edge.", "Coordinates of k are in the reciprocal axes of the conventional cell.", "The remaining notes are on the crystal's structure and ground state.", "The gap in r²SCAN+rVV10 is typically 20 to 30% too narrow, by our tests."], "values": {"electron_mass_mₑ": 0.52, "electron_masses_by_direction_mₑ": {"at 5° from the normal to the ab plane": 0.83, "across that direction": 0.44}, "electron_density_of_states_mass_mₑ": 0.47, "effective_density_of_conduction_states_at_300_K_per_cm3": 8.2e+18, "conduction_bottom_at": "Γ", "distance_to_the_next_conduction_band_eV": 0.07, "hole_mass_mₑ": 4.1, "hole_masses_by_direction_mₑ": {"at 7° from a": 2.8, "along b": 3.5, "at 7° from the normal to the ab plane": 12}, "hole_density_of_states_mass_mₑ": 5.5, "effective_density_of_valence_states_at_300_K_per_cm3": 3.3e+20, "valence_top_at": "near k = (0.09, 0, −0.43)", "distance_to_the_next_valence_band_eV": 0.0}, "structure": {"cell": {"a": 16.296, "b": 16.477, "c": 9.784, "beta": 107.92}, "sites": [["Cs", "8f", 0.1342, 0.0703, 0.1366], ["Cs", "8f", 0.1528, 0.364, 0.3851], ["Ge", "8f", 0.0658, 0.2034, 0.6218], ["Ge", "8f", 0.108, 0.3701, 0.9046], ["Se", "4e", 0, 0.5451, 0.25], ["Se", "4e", 0, 0.8861, 0.25], ["Se", "8f", 0.0444, 0.2828, 0.0384], ["Se", "8f", 0.1157, 0.1282, 0.4705], ["Se", "8f", 0.177, 0.284, 0.7746], ["Se", "8f", 0.2105, 0.4442, 0.0642]], "relaxed_in": "r²SCAN+rVV10", "starting_structure": "a calculated one from the Open Quantum Materials Database"}, "ground_state": {"method": "r²SCAN+rVV10", "program": "dft", "energy_above_hull_meV_per_atom": 0, "magnetic_order": "none"}, "run_times": {"this_property": ["r²SCAN+rVV10 single point with band energies, 7 runs (36 atoms, 12 k-points): from 9 s (bands at 1 k-point) to 4.6 min (bands at 320 k-points) on 16 vCPUs, summing to 15 min.", "BoltzTraP2, band interpolation and Boltzmann transport (36 atoms, 17 bands, 423 irreducible k-points): 13 s on 4 vCPUs (Intel Xeon).", "Together these used 4.0 vCPU-hours."]}}